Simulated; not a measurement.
{"material": "amorphous Nb₂Si₂O₉ on GaN", "family": "amorphous insulators on GaN and silicon carbide", "design": {"channel": "GaN", "host": "Nb", "guest": "Si", "share": 0.5, "nitrogen": 0}, "what": "one periodic stack of amorphous Nb₂Si₂O₉ and GaN(0001), with two interfaces", "formula": "Ga120Nb18H18N120O90Si18", "method": "Quenched from the melt with the learned potential PET-MAD, and partly relaxed in r²SCAN with the channel's inner planes held. The barriers use this stack's line-up, HSE06 edges for the channel, and dielectric-dependent PBE0 edges for the vibrating glass. The channel is two mirrored halves, whose backs are capped with hydrogen and face each other across a gap.", "check_against_measurements": {"summary": "Barriers for holes were compared with 18 photoemission values from three groups, mostly of simple oxides on GaN. A change of insulator within one group's values was 0.63 eV off, against 1.03 eV for predicting no change, but among the metal oxides alone it was hardly better than predicting no change. Barriers for electrons failed the same check (1.6 eV off, no better than no change), and oxynitrides, the interface's own dipole and the other properties are unchecked.", "properties": {"barrier for holes": {"bar": "missed, with an error in a change of 0.63 eV, where 0.5 was allowed and predicting no change gives 1.03", "least_change_taken_as_resolved": "0.65 eV"}}, "failed": {"barrier for electrons": "an error in a change of 1.63 eV, against a bar of 0.50 and 1.60 for predicting no change"}}, "known_limit": "Against 12 measured cases on GaN and SiC, ten of this method's conduction edges were within about 0.8 eV, as often high as low. MgO's was about 3 eV too low, and that of an oxide of Al and Ti 1.5 eV too high. So a change in the barrier for electrons between insulators was no better than predicting none.", "caveats": ["By our own rule, a cell is partly crystallised if its cations' strongest Bragg peak is over half a perfect crystal's. Glassy ones have 0.15 to 0.4 of it, and some lie between.", "The hybrid's gaps of these glasses can miss those of real films by about 2 eV either way. Silica's is 9.9 eV against a measured 8.9 (Afanas'ev and Stesmans, 2000), and MgO's barriers on GaN are 2.3 eV for holes and 0.1 for electrons, against a measured 1.2 and 2.8 (Supardan and colleagues, 2019)."], "against_photoemission": "This very pair wasn't compared. In the check's SiO₂ on GaN, the barrier for holes is within 0.1 eV of the median of 2 series of measurements (whose values span 1.2 eV). This design may miss by another amount.", "quench_ps": 13.8, "partly_crystallised": false, "strongest_bragg_peak_of_the_cations": 0.201, "barriers_ev": {"electrons": 1.416, "holes": 2.119}, "r2scan_gap_at_one_k_point_ev": 1.932, "largest_force_left_ev_angstrom": 0.434, "structure_from_learned_potential": {"lattice_angstrom": [[9.567, 5.524, 0.0], [-9.567, 5.524, 0.0], [0.0, 0.0, 48.503]], "sites_fractional": [["Ga", 0.9931, 0.4942, 0.5792], ["Ga", 0.1663, 0.8354, 0.5789], ["Ga", 0.0018, 0.0031, 0.5775], ["Ga", 0.169, 0.3449, 0.5791], ["Ga", 0.3408, 0.6719, 0.5787], ["Ga", 0.3308, 0.1654, 0.5777], ["Ga", 0.4996, 0.498, 0.5756], ["Ga", 0.6699, 0.8335, 0.5771], ["Ga", 0.4981, 0.0055, 0.5787], ["Ga", 0.666, 0.3321, 0.5808], ["Ga", 0.8347, 0.6657, 0.5789], ["Ga", 0.8357, 0.1639, 0.5797], ["N", 0.1668, 0.6655, 0.5675], ["N", 0.3299, 0.9988, 0.5639], ["N", 0.1655, 0.1745, 0.5653], ["N", 0.3368, 0.5057, 0.5641], ["N", 0.5054, 0.8407, 0.565], ["N", 0.4996, 0.3306, 0.5654], ["N", 0.669, 0.6653, 0.5646], ["N", 0.8348, 0.999, 0.5647], ["N", 0.6713, 0.1686, 0.5663], ["N", 0.8301, 0.498, 0.5657], ["N", 0.998, 0.833, 0.5651], ["N", 0.9973, 0.331, 0.5651], ["Ga", 0.1667, 0.6666, 0.526], ["Ga", 0.3329, 0.9996, 0.5246], ["Ga", 0.1665, 0.1682, 0.5252], ["Ga", 0.333, 0.5005, 0.5245], ["Ga", 0.5008, 0.8347, 0.525], ["Ga", 0.5004, 0.3323, 0.5251], ["Ga", 0.6678, 0.6667, 0.5246], ["Ga", 0.8337, 0.0004, 0.5248], ["Ga", 0.6678, 0.1672, 0.5259], ["Ga", 0.8326, 0.4992, 0.5255], ["Ga", 0.9997, 0.8332, 0.5251], ["Ga", 0.9994, 0.3325, 0.5253], ["N", 0.0, 0.5, 0.5117], ["N", 0.1667, 0.8333, 0.5117], ["N", 0.0, 0.0, 0.5117], ["N", 0.1667, 0.3333, 0.5117], ["N", 0.3333, 0.6667, 0.5117], ["N", 0.3333, 0.1667, 0.5117], ["N", 0.5, 0.5, 0.5117], ["N", 0.6667, 0.8333, 0.5117], ["N", 0.5, 0.0, 0.5117], ["N", 0.6667, 0.3333, 0.5117], ["N", 0.8333, 0.6667, 0.5117], ["N", 0.8333, 0.1667, 0.5117], ["Ga", 0.0, 0.5, 0.4714], ["Ga", 0.1667, 0.8333, 0.4714], ["Ga", 0.0, 0.0, 0.4714], ["Ga", 0.1667, 0.3333, 0.4714], ["Ga", 0.3333, 0.6667, 0.4714], ["Ga", 0.3333, 0.1667, 0.4714], ["Ga", 0.5, 0.5, 0.4714], ["Ga", 0.6667, 0.8333, 0.4714], ["Ga", 0.5, 0.0, 0.4714], ["Ga", 0.6667, 0.3333, 0.4714], ["Ga", 0.8333, 0.6667, 0.4714], ["Ga", 0.8333, 0.1667, 0.4714], ["N", 0.1667, 0.6667, 0.4582], ["N", 0.3333, 1.0, 0.4582], ["N", 0.1667, 0.1667, 0.4582], ["N", 0.3333, 0.5, 0.4582], ["N", 0.5, 0.8333, 0.4582], ["N", 0.5, 0.3333, 0.4582], ["N", 0.6667, 0.6667, 0.4582], ["N", 0.8333, 1.0, 0.4582], ["N", 0.6667, 0.1667, 0.4582], ["N", 0.8333, 0.5, 0.4582], ["N", 0.0, 0.8333, 0.4582], ["N", 1.0, 0.3333, 0.4582], ["Ga", 0.1667, 0.6667, 0.4178], ["Ga", 0.3333, 1.0, 0.4178], ["Ga", 0.1667, 0.1667, 0.4178], ["Ga", 0.3333, 0.5, 0.4178], ["Ga", 0.5, 0.8333, 0.4178], ["Ga", 0.5, 0.3333, 0.4178], ["Ga", 0.6667, 0.6667, 0.4178], ["Ga", 0.8333, 1.0, 0.4178], ["Ga", 0.6667, 0.1667, 0.4178], ["Ga", 0.8333, 0.5, 0.4178], ["Ga", 0.0, 0.8333, 0.4178], ["Ga", 1.0, 0.3333, 0.4178], ["N", 0.0, 0.5, 0.4046], ["N", 0.1667, 0.8333, 0.4046], ["N", 0.0, 0.0, 0.4046], ["N", 0.1667, 0.3333, 0.4046], ["N", 0.3333, 0.6667, 0.4046], ["N", 0.3333, 0.1667, 0.4046], ["N", 0.5, 0.5, 0.4046], ["N", 0.6667, 0.8333, 0.4046], ["N", 0.5, 0.0, 0.4046], ["N", 0.6667, 0.3333, 0.4046], ["N", 0.8333, 0.6667, 0.4046], ["N", 0.8333, 0.1667, 0.4046], ["Ga", 0.0, 0.5, 0.3643], ["Ga", 0.1667, 0.8333, 0.3643], ["Ga", 0.0, 0.0, 0.3643], ["Ga", 0.1667, 0.3333, 0.3643], ["Ga", 0.3333, 0.6667, 0.3643], ["Ga", 0.3333, 0.1667, 0.3643], ["Ga", 0.5, 0.5, 0.3643], ["Ga", 0.6667, 0.8333, 0.3643], ["Ga", 0.5, 0.0, 0.3643], ["Ga", 0.6667, 0.3333, 0.3643], ["Ga", 0.8333, 0.6667, 0.3643], ["Ga", 0.8333, 0.1667, 0.3643], ["N", 0.1667, 0.6667, 0.3511], ["N", 0.3333, 1.0, 0.3511], ["N", 0.1667, 0.1667, 0.3511], ["N", 0.3333, 0.5, 0.3511], ["N", 0.5, 0.8333, 0.3511], ["N", 0.5, 0.3333, 0.3511], ["N", 0.6667, 0.6667, 0.3511], ["N", 0.8333, 1.0, 0.3511], ["N", 0.6667, 0.1667, 0.3511], ["N", 0.8333, 0.5, 0.3511], ["N", 0.0, 0.8333, 0.3511], ["N", 1.0, 0.3333, 0.3511], ["H", 0.3333, 1.0, 0.3301], ["H", 0.1667, 0.1667, 0.3301], ["H", 0.3333, 0.5, 0.3301], ["H", 0.5, 0.8333, 0.3301], ["H", 0.6667, 0.6667, 0.3301], ["H", 0.6667, 0.1667, 0.3301], ["H", 0.8333, 0.5, 0.3301], ["H", 0.0, 0.8333, 0.3301], ["H", 1.0, 0.3333, 0.3301], ["Ga", 0.0035, 0.5032, 0.002], ["Ga", 0.1714, 0.838, 0.0021], ["Ga", 0.9984, 0.9901, 0.9961], ["Ga", 0.1675, 0.3343, 0.0009], ["Ga", 0.3313, 0.6716, 0.0023], ["Ga", 0.3342, 0.1674, 0.9999], ["Ga", 0.4993, 0.5006, 0.0011], ["Ga", 0.6596, 0.8277, 0.9986], ["Ga", 0.5013, 0.0021, 0.0005], ["Ga", 0.6667, 0.3346, 0.0017], ["Ga", 0.8334, 0.6652, 0.0016], ["Ga", 0.8365, 0.1707, 0.9981], ["N", 0.1663, 0.6698, 0.0151], ["N", 0.3374, 0.0053, 0.0144], ["N", 0.1627, 0.1624, 0.0113], ["N", 0.333, 0.5023, 0.0136], ["N", 0.5011, 0.8369, 0.0138], ["N", 0.4979, 0.3343, 0.0139], ["N", 0.665, 0.6665, 0.0136], ["N", 0.8318, 0.9979, 0.0095], ["N", 0.6703, 0.168, 0.0126], ["N", 0.8346, 0.4988, 0.0139], ["N", 0.0018, 0.8329, 0.014], ["N", 0.0003, 0.3331, 0.0138], ["Ga", 0.1666, 0.6673, 0.0545], ["Ga", 0.3343, 0.001, 0.054], ["Ga", 0.1656, 0.165, 0.0525], ["Ga", 0.3333, 0.5001, 0.0538], ["Ga", 0.501, 0.8343, 0.0537], ["Ga", 0.4992, 0.3332, 0.0538], ["Ga", 0.6663, 0.6668, 0.0536], ["Ga", 0.8336, 0.9997, 0.0518], ["Ga", 0.6677, 0.1667, 0.0532], ["Ga", 0.8337, 0.5, 0.054], ["Ga", 0.0005, 0.834, 0.0536], ["Ga", 0.9997, 0.3329, 0.0537], ["N", 0.0, 0.5, 0.0667], ["N", 0.1667, 0.8333, 0.0667], ["N", 0.0, 0.0, 0.0667], ["N", 0.1667, 0.3333, 0.0667], ["N", 0.3333, 0.6667, 0.0667], ["N", 0.3333, 0.1667, 0.0667], ["N", 0.5, 0.5, 0.0667], ["N", 0.6667, 0.8333, 0.0667], ["N", 0.5, 0.0, 0.0667], ["N", 0.6667, 0.3333, 0.0667], ["N", 0.8333, 0.6667, 0.0667], ["N", 0.8333, 0.1667, 0.0667], ["Ga", 0.0, 0.5, 0.1071], ["Ga", 0.1667, 0.8333, 0.1071], ["Ga", 0.0, 0.0, 0.1071], ["Ga", 0.1667, 0.3333, 0.1071], ["Ga", 0.3333, 0.6667, 0.1071], ["Ga", 0.3333, 0.1667, 0.1071], ["Ga", 0.5, 0.5, 0.1071], ["Ga", 0.6667, 0.8333, 0.1071], ["Ga", 0.5, 0.0, 0.1071], ["Ga", 0.6667, 0.3333, 0.1071], ["Ga", 0.8333, 0.6667, 0.1071], ["Ga", 0.8333, 0.1667, 0.1071], ["N", 0.1667, 0.6667, 0.1203], ["N", 0.3333, 1.0, 0.1203], ["N", 0.1667, 0.1667, 0.1203], ["N", 0.3333, 0.5, 0.1203], ["N", 0.5, 0.8333, 0.1203], ["N", 0.5, 0.3333, 0.1203], ["N", 0.6667, 0.6667, 0.1203], ["N", 0.8333, 1.0, 0.1203], ["N", 0.6667, 0.1667, 0.1203], ["N", 0.8333, 0.5, 0.1203], ["N", 0.0, 0.8333, 0.1203], ["N", 1.0, 0.3333, 0.1203], ["Ga", 0.1667, 0.6667, 0.1606], ["Ga", 0.3333, 1.0, 0.1606], ["Ga", 0.1667, 0.1667, 0.1606], ["Ga", 0.3333, 0.5, 0.1606], ["Ga", 0.5, 0.8333, 0.1606], ["Ga", 0.5, 0.3333, 0.1606], ["Ga", 0.6667, 0.6667, 0.1606], ["Ga", 0.8333, 1.0, 0.1606], ["Ga", 0.6667, 0.1667, 0.1606], ["Ga", 0.8333, 0.5, 0.1606], ["Ga", 0.0, 0.8333, 0.1606], ["Ga", 1.0, 0.3333, 0.1606], ["N", 0.0, 0.5, 0.1738], ["N", 0.1667, 0.8333, 0.1738], ["N", 0.0, 0.0, 0.1738], ["N", 0.1667, 0.3333, 0.1738], ["N", 0.3333, 0.6667, 0.1738], ["N", 0.3333, 0.1667, 0.1738], ["N", 0.5, 0.5, 0.1738], ["N", 0.6667, 0.8333, 0.1738], ["N", 0.5, 0.0, 0.1738], ["N", 0.6667, 0.3333, 0.1738], ["N", 0.8333, 0.6667, 0.1738], ["N", 0.8333, 0.1667, 0.1738], ["Ga", 0.0, 0.5, 0.2142], ["Ga", 0.1667, 0.8333, 0.2142], ["Ga", 0.0, 0.0, 0.2142], ["Ga", 0.1667, 0.3333, 0.2142], ["Ga", 0.3333, 0.6667, 0.2142], ["Ga", 0.3333, 0.1667, 0.2142], ["Ga", 0.5, 0.5, 0.2142], ["Ga", 0.6667, 0.8333, 0.2142], ["Ga", 0.5, 0.0, 0.2142], ["Ga", 0.6667, 0.3333, 0.2142], ["Ga", 0.8333, 0.6667, 0.2142], ["Ga", 0.8333, 0.1667, 0.2142], ["N", 0.1667, 0.6667, 0.2274], ["N", 0.3333, 1.0, 0.2274], ["N", 0.1667, 0.1667, 0.2274], ["N", 0.3333, 0.5, 0.2274], ["N", 0.5, 0.8333, 0.2274], ["N", 0.5, 0.3333, 0.2274], ["N", 0.6667, 0.6667, 0.2274], ["N", 0.8333, 1.0, 0.2274], ["N", 0.6667, 0.1667, 0.2274], ["N", 0.8333, 0.5, 0.2274], ["N", 0.0, 0.8333, 0.2274], ["N", 1.0, 0.3333, 0.2274], ["H", 0.3333, 1.0, 0.2484], ["H", 0.1667, 0.1667, 0.2484], ["H", 0.3333, 0.5, 0.2484], ["H", 0.5, 0.8333, 0.2484], ["H", 0.6667, 0.6667, 0.2484], ["H", 0.6667, 0.1667, 0.2484], ["H", 0.8333, 0.5, 0.2484], ["H", 0.0, 0.8333, 0.2484], ["H", 1.0, 0.3333, 0.2484], ["O", 0.9953, 0.9403, 0.9596], ["O", 0.6645, 0.4972, 0.7217], ["Nb", 0.3662, 0.0134, 0.9397], ["O", 0.9603, 0.4521, 0.6163], ["Si", 0.8627, 0.7, 0.851], ["O", 0.6449, 0.3494, 0.9647], ["O", 0.7197, 0.2985, 0.7028], ["Nb", 0.8678, 0.0098, 0.6436], ["O", 0.0321, 0.7388, 0.9304], ["O", 0.6487, 0.6019, 0.6615], ["O", 0.6493, 0.1275, 0.653], ["O", 0.4936, 0.5157, 0.6136], ["O", 0.5113, 0.6642, 0.8164], ["Si", 0.6977, 0.6477, 0.9042], ["O", 0.2031, 0.5238, 0.811], ["Nb", 0.6282, 0.6249, 0.7413], ["O", 0.4482, 0.5145, 0.7605], ["O", 0.0619, 0.3096, 0.9062], ["O", 0.2073, 0.6679, 0.8674], ["Nb", 0.1693, 0.9893, 0.8731], ["O", 0.2864, 0.1485, 0.614], ["Nb", 0.5238, 0.3396, 0.9382], ["O", 0.7069, 0.625, 0.7765], ["O", 0.3264, 0.355, 0.8056], ["O", 0.3031, 0.9386, 0.8633], ["O", 0.4722, 0.0428, 0.6139], ["O", 0.1793, 0.6375, 0.6423], ["Si", 0.6714, 0.153, 0.7191], ["O", 0.2332, 0.0773, 0.8298], ["O", 0.4917, 0.2033, 0.7938], ["O", 0.4159, 0.8722, 0.6608], ["O", 0.9531, 0.8493, 0.7788], ["O", 0.4713, 0.4879, 0.9618], ["O", 0.2759, 0.5135, 0.7059], ["Si", 0.2609, 0.943, 0.7296], ["O", 0.4541, 0.3228, 0.8548], ["O", 0.015, 0.0001, 0.617], ["O", 0.5015, 0.0181, 0.9623], ["O", 0.8131, 0.7882, 0.7323], ["O", 0.2891, 0.8105, 0.7231], ["Si", 0.0941, 0.4704, 0.6327], ["O", 0.4579, 0.1887, 0.6592], ["Nb", 0.3347, 0.6707, 0.7339], ["Nb", 0.4497, 0.6296, 0.9424], ["O", 0.9738, 0.0522, 0.7488], ["O", 0.1616, 0.3489, 0.9626], ["O", 0.2727, 0.5813, 0.9203], ["Nb", 0.8368, 0.6609, 0.6548], ["O", 0.3245, 0.063, 0.7059], ["Si", 0.9427, 0.174, 0.74], ["O", 0.8973, 0.842, 0.6602], ["Nb", 0.5568, 0.6624, 0.6364], ["O", 0.2883, 0.4725, 0.8693], ["Si", 0.3451, 0.725, 0.6449], ["Si", 0.4961, 0.0905, 0.7723], ["O", 0.8703, 0.221, 0.9601], ["Nb", 0.3819, 0.236, 0.8194], ["O", 0.8657, 0.5612, 0.6852], ["Si", 0.5791, 0.9809, 0.6695], ["O", 0.2898, 0.2664, 0.6824], ["O", 0.3252, 0.6825, 0.9644], ["Nb", 0.327, 0.3374, 0.8798], ["O", 0.5553, 0.6579, 0.9092], ["Nb", 0.0542, 0.5579, 0.8238], ["O", 0.1833, 0.0151, 0.6601], ["Si", 0.5533, 0.1732, 0.6348], ["O", 0.8271, 0.7808, 0.9185], ["Nb", 0.1734, 0.3462, 0.6877], ["Si", 0.1649, 0.0048, 0.6269], ["Si", 0.9617, 0.8986, 0.7469], ["O", 0.8158, 0.7562, 0.825], ["Si", 0.7871, 0.4609, 0.7118], ["O", 0.0754, 0.3948, 0.6626], ["O", 0.7296, 0.0028, 0.8346], ["O", 0.5492, 0.0018, 0.7892], ["O", 0.4082, 0.6344, 0.6602], ["O", 0.9949, 0.8351, 0.8663], ["O", 0.5241, 0.7091, 0.7249], ["O", 0.4147, 0.731, 0.6147], ["O", 0.1808, 0.7542, 0.8217], ["O", 0.0427, 0.5213, 0.9642], ["O", 0.355, 0.1672, 0.9616], ["Nb", 0.0268, 0.3573, 0.9422], ["O", 0.7958, 0.1195, 0.7249], ["O", 0.2109, 0.006, 0.9091], ["O", 0.6416, 0.3178, 0.6183], ["O", 0.1532, 0.8623, 0.6157], ["O", 0.7173, 0.8582, 0.787], ["O", 0.8502, 0.1191, 0.6164], ["O", 0.6784, 0.9133, 0.663], ["O", 0.1863, 0.4268, 0.6135], ["O", 0.2191, 0.8556, 0.9651], ["O", 0.8902, 0.4789, 0.7375], ["O", 0.7327, 0.638, 0.8723], ["O", 0.4953, 0.1811, 0.9186], ["O", 0.9885, 0.1304, 0.667], ["Nb", 0.3719, 0.5493, 0.7945], ["O", 0.0661, 0.2621, 0.7179], ["Si", 0.9272, 0.7888, 0.9442], ["O", 0.3406, 0.0047, 0.7588], ["O", 0.9652, 0.4986, 0.7893], ["O", 0.0101, 0.4168, 0.853], ["O", 0.6966, 0.8137, 0.6151], ["O", 0.3693, 0.3523, 0.9161], ["Si", 0.2934, 0.8051, 0.8474], ["Nb", 0.1259, 0.4823, 0.884], ["Nb", 0.6006, 0.894, 0.8128], ["O", 0.9534, 0.2892, 0.7623], ["O", 0.5653, 0.0175, 0.7014], ["O", 0.3221, 0.846, 0.9194], ["O", 0.4431, 0.8383, 0.8382], ["O", 0.0302, 0.5169, 0.9138], ["O", 0.1474, 0.5409, 0.7478], ["O", 0.8404, 0.643, 0.6173], ["Nb", 0.1734, 0.69, 0.9375], ["O", 0.0969, 0.8997, 0.733], ["O", 0.5928, 0.7729, 0.9622], ["O", 0.9133, 0.593, 0.8411], ["O", 0.3834, 0.7054, 0.7709], ["Si", 0.9891, 0.4518, 0.7586], ["Si", 0.799, 0.7735, 0.7928], ["Si", 0.3173, 0.1342, 0.6769], ["O", 0.17, 0.1674, 0.8734], ["O", 0.6551, 0.4946, 0.9174], ["O", 0.6041, 0.1696, 0.7474], ["O", 0.8261, 0.6648, 0.9649]]}, "structure_after_r2scan": {"lattice_angstrom": [[9.567, 5.524, 0.0], [-9.567, 5.524, 0.0], [0.0, 0.0, 48.503]], "sites_fractional": [["Ga", 0.9924, 0.4941, 0.579], ["Ga", 0.1657, 0.8345, 0.5784], ["Ga", 0.0004, 0.0015, 0.5773], ["Ga", 0.1676, 0.3439, 0.5791], ["Ga", 0.3401, 0.6717, 0.5784], ["Ga", 0.3287, 0.1646, 0.5777], ["Ga", 0.4985, 0.4973, 0.5755], ["Ga", 0.6684, 0.8329, 0.5774], ["Ga", 0.4971, 0.0054, 0.5787], ["Ga", 0.6643, 0.3311, 0.5811], ["Ga", 0.8335, 0.665, 0.5791], ["Ga", 0.8345, 0.1627, 0.5798], ["N", 0.1662, 0.6648, 0.5673], ["N", 0.3295, 0.999, 0.5638], ["N", 0.1637, 0.1736, 0.5653], ["N", 0.3356, 0.5049, 0.5642], ["N", 0.5047, 0.8408, 0.5651], ["N", 0.4984, 0.3298, 0.5654], ["N", 0.6679, 0.6653, 0.5649], ["N", 0.8336, 0.9979, 0.5648], ["N", 0.6707, 0.1684, 0.5665], ["N", 0.8288, 0.4973, 0.5659], ["N", 0.997, 0.8319, 0.565], ["N", 0.996, 0.3302, 0.5652], ["Ga", 0.1666, 0.6664, 0.5258], ["Ga", 0.3329, 0.9997, 0.5246], ["Ga", 0.1663, 0.1682, 0.5251], ["Ga", 0.3329, 0.5004, 0.5245], ["Ga", 0.5009, 0.8351, 0.525], ["Ga", 0.5002, 0.3321, 0.5251], ["Ga", 0.6678, 0.6669, 0.5247], ["Ga", 0.8336, 0.0003, 0.5248], ["Ga", 0.6678, 0.1673, 0.5259], ["Ga", 0.8321, 0.4991, 0.5256], ["Ga", 0.9994, 0.8329, 0.525], ["Ga", 0.9992, 0.3323, 0.5253], ["N", 0.0, 0.5, 0.5117], ["N", 0.1667, 0.8333, 0.5117], ["N", 0.0, 0.0, 0.5117], ["N", 0.1667, 0.3333, 0.5117], ["N", 0.3333, 0.6667, 0.5117], ["N", 0.3333, 0.1667, 0.5117], ["N", 0.5, 0.5, 0.5117], ["N", 0.6667, 0.8333, 0.5117], ["N", 0.5, 0.0, 0.5117], ["N", 0.6667, 0.3333, 0.5117], ["N", 0.8333, 0.6667, 0.5117], ["N", 0.8333, 0.1667, 0.5117], ["Ga", 0.0, 0.5, 0.4714], ["Ga", 0.1667, 0.8333, 0.4714], ["Ga", 0.0, 0.0, 0.4714], ["Ga", 0.1667, 0.3333, 0.4714], ["Ga", 0.3333, 0.6667, 0.4714], ["Ga", 0.3333, 0.1667, 0.4714], ["Ga", 0.5, 0.5, 0.4714], ["Ga", 0.6667, 0.8333, 0.4714], ["Ga", 0.5, 0.0, 0.4714], ["Ga", 0.6667, 0.3333, 0.4714], ["Ga", 0.8333, 0.6667, 0.4714], ["Ga", 0.8333, 0.1667, 0.4714], ["N", 0.1667, 0.6667, 0.4582], ["N", 0.3333, 1.0, 0.4582], ["N", 0.1667, 0.1667, 0.4582], ["N", 0.3333, 0.5, 0.4582], ["N", 0.5, 0.8333, 0.4582], ["N", 0.5, 0.3333, 0.4582], ["N", 0.6667, 0.6667, 0.4582], ["N", 0.8333, 1.0, 0.4582], ["N", 0.6667, 0.1667, 0.4582], ["N", 0.8333, 0.5, 0.4582], ["N", 0.0, 0.8333, 0.4582], ["N", 1.0, 0.3333, 0.4582], ["Ga", 0.1667, 0.6667, 0.4178], ["Ga", 0.3333, 1.0, 0.4178], ["Ga", 0.1667, 0.1667, 0.4178], ["Ga", 0.3333, 0.5, 0.4178], ["Ga", 0.5, 0.8333, 0.4178], ["Ga", 0.5, 0.3333, 0.4178], ["Ga", 0.6667, 0.6667, 0.4178], ["Ga", 0.8333, 1.0, 0.4178], ["Ga", 0.6667, 0.1667, 0.4178], ["Ga", 0.8333, 0.5, 0.4178], ["Ga", 0.0, 0.8333, 0.4178], ["Ga", 1.0, 0.3333, 0.4178], ["N", 0.0, 0.5, 0.4046], ["N", 0.1667, 0.8333, 0.4046], ["N", 0.0, 0.0, 0.4046], ["N", 0.1667, 0.3333, 0.4046], ["N", 0.3333, 0.6667, 0.4046], ["N", 0.3333, 0.1667, 0.4046], ["N", 0.5, 0.5, 0.4046], ["N", 0.6667, 0.8333, 0.4046], ["N", 0.5, 0.0, 0.4046], ["N", 0.6667, 0.3333, 0.4046], ["N", 0.8333, 0.6667, 0.4046], ["N", 0.8333, 0.1667, 0.4046], ["Ga", 0.0, 0.5, 0.3643], ["Ga", 0.1667, 0.8333, 0.3643], ["Ga", 0.0, 0.0, 0.3643], ["Ga", 0.1667, 0.3333, 0.3643], ["Ga", 0.3333, 0.6667, 0.3643], ["Ga", 0.3333, 0.1667, 0.3643], ["Ga", 0.5, 0.5, 0.3643], ["Ga", 0.6667, 0.8333, 0.3643], ["Ga", 0.5, 0.0, 0.3643], ["Ga", 0.6667, 0.3333, 0.3643], ["Ga", 0.8333, 0.6667, 0.3643], ["Ga", 0.8333, 0.1667, 0.3643], ["N", 0.1667, 0.6667, 0.3511], ["N", 0.3333, 1.0, 0.3511], ["N", 0.1667, 0.1667, 0.3511], ["N", 0.3333, 0.5, 0.3511], ["N", 0.5, 0.8333, 0.3511], ["N", 0.5, 0.3333, 0.3511], ["N", 0.6667, 0.6667, 0.3511], ["N", 0.8333, 1.0, 0.3511], ["N", 0.6667, 0.1667, 0.3511], ["N", 0.8333, 0.5, 0.3511], ["N", 0.0, 0.8333, 0.3511], ["N", 1.0, 0.3333, 0.3511], ["H", 0.3333, 1.0, 0.3301], ["H", 0.1667, 0.1667, 0.3301], ["H", 0.3333, 0.5, 0.3301], ["H", 0.5, 0.8333, 0.3301], ["H", 0.6667, 0.6667, 0.3301], ["H", 0.6667, 0.1667, 0.3301], ["H", 0.8333, 0.5, 0.3301], ["H", 0.0, 0.8333, 0.3301], ["H", 1.0, 0.3333, 0.3301], ["Ga", 0.0048, 0.5025, 0.0018], ["Ga", 0.1724, 0.8367, 0.0019], ["Ga", 0.9994, 0.9884, 0.9957], ["Ga", 0.1688, 0.3339, 0.0008], ["Ga", 0.333, 0.6708, 0.0024], ["Ga", 0.3349, 0.1663, 0.9994], ["Ga", 0.5003, 0.4999, 0.0008], ["Ga", 0.6611, 0.8281, 0.9986], ["Ga", 0.5024, 0.002, 0.0003], ["Ga", 0.667, 0.3348, 0.0014], ["Ga", 0.835, 0.6647, 0.0014], ["Ga", 0.8381, 0.1708, 0.998], ["N", 0.1677, 0.669, 0.015], ["N", 0.3383, 0.0046, 0.0141], ["N", 0.1635, 0.1615, 0.011], ["N", 0.3344, 0.5017, 0.0136], ["N", 0.5025, 0.8369, 0.0138], ["N", 0.4979, 0.3336, 0.0138], ["N", 0.6667, 0.6662, 0.0132], ["N", 0.8338, 0.9979, 0.0094], ["N", 0.6716, 0.1685, 0.0124], ["N", 0.8357, 0.4981, 0.0138], ["N", 0.0032, 0.8324, 0.0139], ["N", 0.0017, 0.3329, 0.0137], ["Ga", 0.1666, 0.6672, 0.0545], ["Ga", 0.3343, 0.001, 0.0538], ["Ga", 0.1657, 0.1648, 0.0524], ["Ga", 0.3335, 0.5, 0.0538], ["Ga", 0.5009, 0.8345, 0.0537], ["Ga", 0.4991, 0.3331, 0.0537], ["Ga", 0.6664, 0.6668, 0.0535], ["Ga", 0.8339, 0.9998, 0.0519], ["Ga", 0.6678, 0.1668, 0.0531], ["Ga", 0.8338, 0.4999, 0.0539], ["Ga", 0.0006, 0.8339, 0.0536], ["Ga", 0.9998, 0.3329, 0.0537], ["N", 0.0, 0.5, 0.0667], ["N", 0.1667, 0.8333, 0.0667], ["N", 0.0, 0.0, 0.0667], ["N", 0.1667, 0.3333, 0.0667], ["N", 0.3333, 0.6667, 0.0667], ["N", 0.3333, 0.1667, 0.0667], ["N", 0.5, 0.5, 0.0667], ["N", 0.6667, 0.8333, 0.0667], ["N", 0.5, 0.0, 0.0667], ["N", 0.6667, 0.3333, 0.0667], ["N", 0.8333, 0.6667, 0.0667], ["N", 0.8333, 0.1667, 0.0667], ["Ga", 0.0, 0.5, 0.1071], ["Ga", 0.1667, 0.8333, 0.1071], ["Ga", 0.0, 0.0, 0.1071], ["Ga", 0.1667, 0.3333, 0.1071], ["Ga", 0.3333, 0.6667, 0.1071], ["Ga", 0.3333, 0.1667, 0.1071], ["Ga", 0.5, 0.5, 0.1071], ["Ga", 0.6667, 0.8333, 0.1071], ["Ga", 0.5, 0.0, 0.1071], ["Ga", 0.6667, 0.3333, 0.1071], ["Ga", 0.8333, 0.6667, 0.1071], ["Ga", 0.8333, 0.1667, 0.1071], ["N", 0.1667, 0.6667, 0.1203], ["N", 0.3333, 1.0, 0.1203], ["N", 0.1667, 0.1667, 0.1203], ["N", 0.3333, 0.5, 0.1203], ["N", 0.5, 0.8333, 0.1203], ["N", 0.5, 0.3333, 0.1203], ["N", 0.6667, 0.6667, 0.1203], ["N", 0.8333, 1.0, 0.1203], ["N", 0.6667, 0.1667, 0.1203], ["N", 0.8333, 0.5, 0.1203], ["N", 0.0, 0.8333, 0.1203], ["N", 1.0, 0.3333, 0.1203], ["Ga", 0.1667, 0.6667, 0.1606], ["Ga", 0.3333, 1.0, 0.1606], ["Ga", 0.1667, 0.1667, 0.1606], ["Ga", 0.3333, 0.5, 0.1606], ["Ga", 0.5, 0.8333, 0.1606], ["Ga", 0.5, 0.3333, 0.1606], ["Ga", 0.6667, 0.6667, 0.1606], ["Ga", 0.8333, 1.0, 0.1606], ["Ga", 0.6667, 0.1667, 0.1606], ["Ga", 0.8333, 0.5, 0.1606], ["Ga", 0.0, 0.8333, 0.1606], ["Ga", 1.0, 0.3333, 0.1606], ["N", 0.0, 0.5, 0.1738], ["N", 0.1667, 0.8333, 0.1738], ["N", 0.0, 0.0, 0.1738], ["N", 0.1667, 0.3333, 0.1738], ["N", 0.3333, 0.6667, 0.1738], ["N", 0.3333, 0.1667, 0.1738], ["N", 0.5, 0.5, 0.1738], ["N", 0.6667, 0.8333, 0.1738], ["N", 0.5, 0.0, 0.1738], ["N", 0.6667, 0.3333, 0.1738], ["N", 0.8333, 0.6667, 0.1738], ["N", 0.8333, 0.1667, 0.1738], ["Ga", 0.0, 0.5, 0.2142], ["Ga", 0.1667, 0.8333, 0.2142], ["Ga", 0.0, 0.0, 0.2142], ["Ga", 0.1667, 0.3333, 0.2142], ["Ga", 0.3333, 0.6667, 0.2142], ["Ga", 0.3333, 0.1667, 0.2142], ["Ga", 0.5, 0.5, 0.2142], ["Ga", 0.6667, 0.8333, 0.2142], ["Ga", 0.5, 0.0, 0.2142], ["Ga", 0.6667, 0.3333, 0.2142], ["Ga", 0.8333, 0.6667, 0.2142], ["Ga", 0.8333, 0.1667, 0.2142], ["N", 0.1667, 0.6667, 0.2274], ["N", 0.3333, 1.0, 0.2274], ["N", 0.1667, 0.1667, 0.2274], ["N", 0.3333, 0.5, 0.2274], ["N", 0.5, 0.8333, 0.2274], ["N", 0.5, 0.3333, 0.2274], ["N", 0.6667, 0.6667, 0.2274], ["N", 0.8333, 1.0, 0.2274], ["N", 0.6667, 0.1667, 0.2274], ["N", 0.8333, 0.5, 0.2274], ["N", 0.0, 0.8333, 0.2274], ["N", 1.0, 0.3333, 0.2274], ["H", 0.3333, 1.0, 0.2484], ["H", 0.1667, 0.1667, 0.2484], ["H", 0.3333, 0.5, 0.2484], ["H", 0.5, 0.8333, 0.2484], ["H", 0.6667, 0.6667, 0.2484], ["H", 0.6667, 0.1667, 0.2484], ["H", 0.8333, 0.5, 0.2484], ["H", 0.0, 0.8333, 0.2484], ["H", 1.0, 0.3333, 0.2484], ["O", 0.9963, 0.9336, 0.9593], ["O", 0.6627, 0.4858, 0.7233], ["Nb", 0.3702, 0.0143, 0.9389], ["O", 0.9612, 0.456, 0.6162], ["Si", 0.8592, 0.6908, 0.8503], ["O", 0.6409, 0.3497, 0.9647], ["O", 0.7124, 0.2856, 0.7048], ["Nb", 0.8659, 0.006, 0.6435], ["O", 0.0366, 0.7358, 0.9291], ["O", 0.6467, 0.5952, 0.662], ["O", 0.6449, 0.1289, 0.654], ["O", 0.4912, 0.5109, 0.6137], ["O", 0.5074, 0.6558, 0.815], ["Si", 0.6959, 0.6449, 0.9034], ["O", 0.1945, 0.5188, 0.8109], ["Nb", 0.6221, 0.6126, 0.7418], ["O", 0.4441, 0.4992, 0.7616], ["O", 0.0897, 0.3145, 0.9063], ["O", 0.2096, 0.6836, 0.8688], ["Nb", 0.1582, 0.982, 0.8718], ["O", 0.2821, 0.1436, 0.614], ["Nb", 0.5219, 0.3378, 0.9373], ["O", 0.7034, 0.6258, 0.7772], ["O", 0.3125, 0.3451, 0.8073], ["O", 0.3035, 0.9539, 0.8558], ["O", 0.4712, 0.0405, 0.6142], ["O", 0.1808, 0.6342, 0.6431], ["Si", 0.6525, 0.1402, 0.7218], ["O", 0.1695, 0.0553, 0.8277], ["O", 0.4489, 0.1721, 0.7967], ["O", 0.4172, 0.8705, 0.6603], ["O", 0.9499, 0.8481, 0.7777], ["O", 0.4736, 0.4899, 0.9615], ["O", 0.2624, 0.497, 0.7055], ["Si", 0.246, 0.9246, 0.7286], ["O", 0.3644, 0.2523, 0.861], ["O", 0.01, 0.9928, 0.6168], ["O", 0.5019, 0.016, 0.9623], ["O", 0.8014, 0.7784, 0.7321], ["O", 0.2743, 0.7922, 0.7223], ["Si", 0.0926, 0.4688, 0.6326], ["O", 0.449, 0.1836, 0.6596], ["Nb", 0.3247, 0.6544, 0.7327], ["Nb", 0.456, 0.6338, 0.9424], ["O", 0.9709, 0.0457, 0.7462], ["O", 0.1642, 0.3492, 0.9625], ["O", 0.2792, 0.5893, 0.9192], ["Nb", 0.8349, 0.6556, 0.6553], ["O", 0.3145, 0.0476, 0.7056], ["Si", 0.9258, 0.1609, 0.7405], ["O", 0.8903, 0.8363, 0.6606], ["Nb", 0.5569, 0.6567, 0.6365], ["O", 0.2777, 0.4547, 0.8694], ["Si", 0.3468, 0.722, 0.645], ["Si", 0.4684, 0.0748, 0.7734], ["O", 0.8738, 0.2183, 0.9598], ["Nb", 0.3351, 0.2055, 0.8221], ["O", 0.8582, 0.5495, 0.6855], ["Si", 0.5775, 0.9818, 0.6701], ["O", 0.2737, 0.2502, 0.6845], ["O", 0.3277, 0.6781, 0.9645], ["Nb", 0.2488, 0.292, 0.8869], ["O", 0.5578, 0.661, 0.909], ["Nb", 0.0436, 0.5478, 0.8222], ["O", 0.1762, 0.006, 0.6598], ["Si", 0.5473, 0.1708, 0.6353], ["O", 0.8278, 0.7736, 0.9183], ["Nb", 0.1525, 0.3273, 0.6872], ["Si", 0.1607, 0.9989, 0.6266], ["Si", 0.9531, 0.8895, 0.7454], ["O", 0.8216, 0.7597, 0.8251], ["Si", 0.7834, 0.4501, 0.7122], ["O", 0.0666, 0.3893, 0.6622], ["O", 0.709, 0.001, 0.8349], ["O", 0.5299, 0.9887, 0.7889], ["O", 0.4117, 0.6344, 0.6607], ["O", 0.9969, 0.8108, 0.8671], ["O", 0.5132, 0.6912, 0.7251], ["O", 0.4124, 0.7244, 0.6147], ["O", 0.165, 0.744, 0.8205], ["O", 0.0468, 0.5177, 0.9642], ["O", 0.3527, 0.1619, 0.9612], ["Nb", 0.0297, 0.3556, 0.9419], ["O", 0.7677, 0.0973, 0.7306], ["O", 0.2238, 0.0066, 0.9068], ["O", 0.6357, 0.3152, 0.6186], ["O", 0.1525, 0.8582, 0.6154], ["O", 0.7196, 0.8627, 0.7881], ["O", 0.8479, 0.1158, 0.6168], ["O", 0.6837, 0.9215, 0.6643], ["O", 0.1823, 0.4207, 0.6139], ["O", 0.2191, 0.8485, 0.9649], ["O", 0.8931, 0.4705, 0.7367], ["O", 0.7285, 0.6354, 0.8715], ["O", 0.502, 0.1801, 0.9188], ["O", 0.9929, 0.1293, 0.6663], ["Nb", 0.3655, 0.5404, 0.7941], ["O", 0.0293, 0.2547, 0.7158], ["Si", 0.9298, 0.7826, 0.9437], ["O", 0.3172, 0.9825, 0.7587], ["O", 0.9532, 0.4867, 0.7884], ["O", 0.0147, 0.4233, 0.8541], ["O", 0.6922, 0.8133, 0.6157], ["O", 0.356, 0.334, 0.9178], ["Si", 0.2844, 0.8073, 0.8449], ["Nb", 0.1401, 0.5008, 0.883], ["Nb", 0.5899, 0.8877, 0.812], ["O", 0.9471, 0.2765, 0.7636], ["O", 0.5546, 0.0098, 0.7021], ["O", 0.3276, 0.8453, 0.9196], ["O", 0.4256, 0.8177, 0.8361], ["O", 0.0312, 0.505, 0.9142], ["O", 0.1451, 0.5241, 0.7493], ["O", 0.8329, 0.6423, 0.6176], ["Nb", 0.1785, 0.6897, 0.9377], ["O", 0.0815, 0.8815, 0.7307], ["O", 0.599, 0.775, 0.9621], ["O", 0.8973, 0.5762, 0.8396], ["O", 0.3792, 0.6931, 0.77], ["Si", 0.9845, 0.4384, 0.7585], ["Si", 0.7991, 0.7754, 0.793], ["Si", 0.3074, 0.1236, 0.6773], ["O", 0.0979, 0.1167, 0.8762], ["O", 0.6514, 0.4913, 0.9165], ["O", 0.5773, 0.16, 0.7487], ["O", 0.8351, 0.6577, 0.9646]]}, "definitions": "The barrier for holes is the channel's valence edge less the insulator's, and that for electrons is the insulator's conduction edge less the channel's. By our own rule, the glass's valence edge passes over one filled level for every 20 anions, which in oxides usually puts it 0.2 to 0.7 eV under the highest, and with nitrogen can put it further. Its conduction edge passes over up to as many empty levels that are spread over fewer than ten atoms.", "run_times": ["r²SCAN and HSE06 on the channel's crystal (4 atoms): 11 s on 16 vCPUs (Intel Xeon).", "melt, quench and vibrations of the glass with PET-MAD, 6 runs (104 atoms): 958 to 1,610 s each on 4 vCPUs (AMD EPYC, Intel Xeon).", "r²SCAN relaxation of the glass in the DFT code, 6 runs (104 atoms): 196 to 941 s each on 16 vCPUs (AMD EPYC, Intel Xeon).", "levels of the glass in the DFT code, once with HSE06 and twice with dielectric-dependent PBE0, 6 runs (104 atoms): 243 to 630 s each on 16 vCPUs (AMD EPYC, Intel Xeon).", "melt and quench of the insulator on the channel with PET-MAD, 10 runs (294 atoms): 771 to 1,895 s each on 16 vCPUs (AMD EPYC, Intel Xeon).", "r²SCAN relaxation of the stack in the DFT code, 10 runs (384 atoms): 396 to 852 s each on 16 vCPUs (AMD EPYC, Intel Xeon)."]}